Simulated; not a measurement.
{"formula": "HfZr2Cu4Si4", "space_group": "Immm", "property": "optical response and colour of a metal", "method": {"name": "r²SCAN", "program": "dft", "known_error": "In our tests on 21 metals, its reflectance near 633 nm missed the measured one by 4 percentage points in the median, but by 19 to 28 in copper, TiN and AuAl₂, and in an earlier test by 38 in VN."}, "notes": ["The spectrum is that of independent particles, without local fields or spin–orbit coupling. The free electrons' damping isn't calculated, but taken as 0.1 eV. The transitions between bands are smeared by 0.1 eV, and their lifetimes, which would smooth peaks and dips, are left out.", "A reflectance is a flat surface's at normal incidence, and the colour is that of its mirror reflection in daylight. They and ε are means over polarisations. The film is free-standing and has that mean ε, and the sunlight is AM1.5G. The sphere is far smaller than the wavelength, and a value for a range is a mean over photon energy. The dip is the lowest clear local minimum from 390 to 750 nm, and its place is only rough.", "r²SCAN puts the filled d bands of Cu too high, so any transitions from them begin too low, in a true metal by some tenths of an eV.", "The lowest plasmon is taken as the first energy at which ε₁ rises through zero with an ε₂ under 2, or under 5 if that zero is sharp. The strongest peak of energy loss can lie far higher. Over 8 eV ε₁ often grazes zero, so the plasmon can be many eV wide, and another zero could have counted. Its energy hasn't been tested against measurement."], "values": {"unscreened_plasma_energy_of_free_electrons_eV": 3.51, "least_unscreened_plasma_energy_over_polarisations_eV": 3.12, "polarisation_of_plasmon_and_onset": "along b", "lowest_plasmon_eV": 17.63, "interband_onset_eV": null, "reflectance_percent": {"450 nm": 53, "550 nm": 51, "633 nm": 49, "650 nm": 48}, "permittivity_at_633_nm": {"ε1": 12, "ε2": 20}, "dip_in_reflectance": {"wavelength_nm": 740, "reflectance_percent": 46}, "interband_ε2": {"0.5 eV": 47, "0.75 eV": 22, "1 eV": 22, "1.25 eV": 19, "1.5 eV": 17, "2 eV": 20, "3 eV": 18, "5 eV": 11}, "colour_CIELAB": {"L*": 76, "a*": -1, "b*": -2, "C*": 2}, "sunlight_absorbed_by_an_opaque_piece_percent": 48, "daylight_through_a_10_nm_film_percent": 20, "width_of_hyperbolic_range_eV": 0.0, "absorption_of_a_small_sphere_in_water_um2_per_um3": {"400 to 700 nm": 10, "700 to 1350 nm": 5.4}, "mean_interband_ε2_from_800_to_2500_nm": 23}, "structure": {"cell": {"a": 3.925, "b": 6.343, "c": 13.027}, "sites": [["Hf", "2a", 0, 0, 0], ["Zr", "4j", 0.5, 0, 0.3751], ["Cu", "8l", 0, 0.3079, 0.3302], ["Si", "4h", 0, 0.1929, 0.5], ["Si", "4i", 0, 0, 0.2145]], "relaxed_in": "r²SCAN", "starting_structure": "a calculated one from the Open Quantum Materials Database"}, "ground_state": {"method": "r²SCAN", "program": "dft", "energy_above_hull_meV_per_atom": 13, "magnetic_order": "none"}, "notes_on_the_results": {"notes": ["The free electrons' plasma energy is 3.51 eV (3.3 along a, 4.0 along b and 3.1 along c). The plasmon is given for light polarised along b, where the crystal conducts best. That polarisation's ε₁ first rises through zero at 0.99 eV, but with an ε₂ of 24 that is too damped to count as a plasmon. The lowest zero that is sharp, or has little loss, is the plasmon at 17.63 eV.", "Up to 8 eV, the mean ε₂ of the transitions between bands has a local peak of 22 at 2.3 eV. For light polarised along b, the ε₂ of the transitions between bands is already over 1 at 0.3 eV, the lowest energy that is looked at, so no onset is given. A clear window, in which it stays under 1 just above the plasmon, is looked for only where the plasmon lies under 5 eV.", "At 633 nm, depending on the polarisation, it reflects 51% along a, 45% along b and 50% along c, a contrast of 6 points.", "The absorption of a small sphere of it in water has no strong, clear peak between 0.5 and 5 eV, but rises to 45 μm² per μm³ by 5 eV. The sphere's plasmon needs ε₁ near −3.5 and a small ε₂.", "From 4.11 eV to 5.74 eV, ε₁ is negative for one polarisation and positive for another, and that is the widest of several such stretches. But to count as hyperbolic it has to be larger in size than ε₂ in both, and no such range is 0.05 eV wide. Within that stretch it comes nearest at 5.16 eV, where ε is −1.8 + 11i along a, 2.5 + 9.9i along b and −2.9 + 11i along c."]}, "run_times": {"this_property": ["r²SCAN single point with independent-particle optics (11 atoms, 432 k-points, 137 bands, k·p interpolation between the k-points): 2.5 min on 4 vCPUs (AMD EPYC)."]}}